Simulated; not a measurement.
{"formula": "RuSi", "space_group": "Pm-3m", "property": "surface energy and work function", "of": {"face": "(1 1 1)", "termination": "half a plane of Si, with Ru at 0.84 Å beneath it as cut"}, "method": {"name": "r²SCAN on a slab", "program": "dft", "known_error": "In our r²SCAN tests, work functions were 0.2 eV too low on average and up to 0.7 (37 faces of 16 crystals), and five elements' mean surface energies within 21% of measurement; compounds' are untested."}, "notes": ["The surface stress is rough: in our test on one face of a metal, it went from 0.8 to 1.9 N/m with the mesh and the thickness.", "The cut leaves half of one plane on each side, and a face that ends in a whole plane can have very different values.", "The cut breaks 40.8 Ru–Si (2.52 Å) and 20.4 Ru–Ru (2.91 Å) bonds per nm², for the two new faces together.", "The slab is bare and stoichiometric. A learned potential (PET-OMat) chose its cut and starting positions, from which r²SCAN relaxed it. A reconstruction may have been missed, and no other thickness was tried.", "The remaining notes are on the crystal's structure and ground state.", "A real form can lie above another if it is made at high pressure or temperature. DFT can also misrank two forms, as r²SCAN puts rutile above anatase, and hcp Co above bcc."], "structure": {"cell": {"a": 2.913}, "sites": [["Ru", "1a", 0, 0, 0], ["Si", "1b", 0.5, 0.5, 0.5]], "relaxed_in": "r²SCAN", "starting_structure": "a calculated one from the Materials Project", "slab": {"atoms": 36, "thickness_A": 15.1, "surface_cell": {"a": 4.12, "b": 7.14, "gamma": 90.0}}}, "values": {"surface_energy_J_per_m2": 2.18, "work_function_eV": 4.59, "tensile_surface_stress_averaged_over_directions_N_per_m": 2.2, "outer_atoms_move_out_from_slab_middle_A": {"Si": -0.21}}, "ground_state": {"method": "r²SCAN", "program": "dft", "energy_above_hull_meV_per_atom": 10, "magnetic_order": "none"}, "notes_on_the_results": {"notes": ["Another cut of this face gives 2.14 J/m², as the mean of its two sides.", "Another cut of this face gives 2.13 J/m².", "The remaining notes are on the crystal's structure and ground state.", "The crystal lies 10 meV per atom above another structure of this formula, one from the Materials Project in space group P2_13."]}, "run_times": {"this_property": ["The learned potential PET-OMat, first guess at the structure, which DFT may not use (2 atoms): 9 s on 4 vCPUs (AMD EPYC).", "The learned potential PET-OMat, screening and relaxations of candidate slabs, 3 runs (at most 112 atoms): from 14 s (1 face) to 50 s (7 faces) on 16 vCPUs, summing to 87 s.", "r²SCAN relaxation in a fixed cell (16 atoms, 117 k-points, cell with vacuum, 4 steps): 27 s on 4 vCPUs (Intel Xeon 6975P-C).", "r²SCAN relaxation in a fixed cell, 4 runs (cell with vacuum): from 12 s (20 atoms, 81 k-points, 6 steps) to 43 s (36 atoms, 54 k-points, 6 steps) on 16 vCPUs (AMD EPYC), summing to 99 s.", "r²SCAN single point, 5 runs: from 11 s (4 atoms, 4,508 k-points) to 53 s (16 atoms, 266 k-points, cell with vacuum) on 4 vCPUs, summing to 2.2 min.", "r²SCAN single point, 4 runs (cell with vacuum): from 14 s (20 atoms, 196 k-points) to 63 s (36 atoms, 112 k-points) on 16 vCPUs (AMD EPYC), summing to 2.2 min.", "Together these used 97 vCPU-minutes.", "These runs were for 5 cuts of its faces together."]}}